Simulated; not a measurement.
{"formula": "Al2W3O12", "space_group": "Pbcn", "property": "the elastic constants, and the bulk, shear and Young's moduli", "method": {"name": "small strains, starting from the crystal as relaxed in rVV10", "program": "VASP 6.6.1", "run_in": "rVV10", "as_run": ["VASP strained the relaxed crystal, in rVV10."], "in_general": "The cell is strained slightly along each independent direction, its atoms are relaxed, and the elastic constants are read from the stresses, in the ground state's own method and magnetic order. The moduli are Hill's means for a dense polycrystal at 0 K. They say how a perfect crystal gives at first, and nothing of when it yields or breaks. Our DFT code, VASP or ABINIT gives the forces and stresses, and our own scripts fit the constants to them. Outside our DFT code they also relax the atoms, and they correct VASP's stress for its cutoff."}, "notes": ["VASP strained the relaxed crystal, in rVV10."], "caution": "Some of these results are doubtful; see the notes after them.", "structure": {"cell": {"a": 12.665, "b": 9.164, "c": 9.238}, "sites": [["Al", "8d", 0.1206, 0.2503, 0.0355], ["W", "4c", 0, 0.5233, 0.25], ["W", "8d", 0.145, 0.1003, 0.3787], ["O", "8d", 0.0192, 0.1784, 0.4231], ["O", "8d", 0.0624, 0.3662, 0.8854], ["O", "8d", 0.0986, 0.4083, 0.1687], ["O", "8d", 0.1404, 0.094, 0.9042], ["O", "8d", 0.1738, 0.1345, 0.1909], ["O", "8d", 0.2435, 0.1798, 0.494]], "relaxed_in": "rVV10", "starting_structure": "a calculated one from the Materials Project"}, "values": {"bulk_modulus_in_GPa": null, "shear_modulus_in_GPa": null, "Young's_modulus_in_GPa": null}, "notes_on_the_results": {"notes": ["Stiffness: a strain of about 1% moves atoms by up to 0.31 Å, too far for the stresses to be taken as linear in it, so there are no reliable elastic constants. The crystal is very soft along that motion, or unstable. Atoms of the site O3 move furthest, one of them roughly along [10−1], under the strain ε₃ = −1%, ε₆ = +1.5% (x along a and y in the plane of a and b).", "A linear fit to the stresses all the same gives, in GPa, C₁₁ = 74.4, C₁₂ = 11.8, C₁₃ = 7.0, C₂₂ = 129, C₂₃ = 26.5, C₃₃ = 106, C₄₄ = 46.6, C₅₅ = 32.2, C₆₆ = 21.7 (atoms relaxed under strains of about 1%, x along a and y in the plane of a and b). Hill's mean of those gives a bulk modulus of 42.8 GPa and a shear modulus of 36.0 GPa. These numbers may be far off, and don't count as results."]}, "run_times": {"this_calculation": ["The learned potential PET-OMat, finite-difference Hessian to precondition DFT's relaxation, 6 runs (68 atoms): 34 to 35 s each on 4 vCPUs (AMD EPYC), summing to 3.5 min.", "VASP, rVV10 relaxation in a fixed cell for the elastic constants, 6 runs (68 atoms, 24 k-points): from 82 min (5 steps) to 3.5 h (14 steps) on 32 vCPUs (AMD EPYC), summing to 16 h.", "Together these used 511 vCPU-hours."]}}